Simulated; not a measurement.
{"formula": "BiMg2GaO6", "space_group": "R3", "property": "Seebeck coefficient against doping and temperature", "of": {"carriers": "electrons"}, "method": {"name": "Boltzmann equation at a constant relaxation time, on r²SCAN's bands with spin–orbit coupling", "program": "The DFT code and BoltzTraP2 26.3.1", "known_error": "In our only tests with gaps over 1 eV in r²SCAN, on three oxides and TiCoSb, whose gaps reach 2.2 eV, it fell short of all 14 measured coefficients, typically by a third."}, "notes": ["BoltzTraP2 interpolated the bands from 183 k-points that symmetry leaves distinct, and misses further points near the edges by about 2 meV.", "Each mass is that of one parabolic band with as many electrons and the same conductivity or Seebeck coefficient.", "The values without an axis are for grains of all orientations side by side.", "While one sign of carrier conducts, the coefficient depends on how the relaxation time changes with energy, and not on its length. The second set of values has scattering in proportion to the density of states, which in doped crystals missed measurements by more, nearly always falling short, and sometimes had the wrong sign.", "The highest power factor is sought among the dopings of 10¹⁷ to 10²¹ per cm³ that give the coefficient the carriers' own sign, and leave the Fermi level within 0.5 eV of the gap.", "Doping only moves the Fermi level in the static crystal's bands, which is crude at 10²¹ per cm³. Phonon drag and polarons are left out, and whether the crystal can be so doped or so heated isn't calculated.", "The remaining notes are on the crystal's structure and ground state.", "The gap in r²SCAN is typically 20 to 30% too narrow, by our tests."], "caution": "Some of these results are doubtful; see the notes after them.", "values": {"net_doping_per_cm3": [1e+18, 1e+19, 1e+20, 1e+21], "seebeck_coefficient_microvolt_per_K": {"300 K": [-368, -181, -55, null], "600 K": [-461, -267, -105, null], "900 K": [-518, -322, -146, null]}, "seebeck_coefficient_with_scattering_by_density_of_states_microvolt_per_K": {"300 K": [-314, -136, -27, null], "600 K": [-404, -212, -58, null], "900 K": [-456, -261, -88, null]}, "seebeck_coefficient_by_axis_microvolt_per_K": {"a": {"300 K": [-368, -181, -55, null], "600 K": [-460, -266, -104, null], "900 K": [-516, -320, -144, null]}, "c": {"300 K": [-368, -182, -56, null], "600 K": [-462, -268, -106, null], "900 K": [-520, -324, -149, null]}}, "conductivity_over_relaxation_time_1e18_per_ohm_m_s": {"300 K": [0.071, 0.7, 6.0, null], "600 K": [0.065, 0.64, 5.7, null], "900 K": [0.06, 0.59, 5.4, null]}, "conductivity_over_relaxation_time_by_axis_1e18_per_ohm_m_s": {"a": {"300 K": [0.069, 0.68, 5.8, null], "600 K": [0.064, 0.63, 5.5, null], "900 K": [0.058, 0.57, 5.2, null]}, "c": {"300 K": [0.075, 0.73, 6.4, null], "600 K": [0.069, 0.68, 6.1, null], "900 K": [0.064, 0.63, 5.8, null]}}, "fermi_level_above_the_conduction_band_bottom_eV": {"300 K": [-0.04, 0.03, 0.19, null], "600 K": [-0.15, -0.02, 0.17, null], "900 K": [-0.27, -0.09, 0.14, null]}, "conductivity_mass_in_electron_masses": {"300 K": [0.4, 0.4, 0.47, null], "600 K": [0.43, 0.44, 0.49, null], "900 K": [0.47, 0.48, 0.52, null]}, "seebeck_mass_in_electron_masses": {"300 K": [0.38, 0.38, 0.4, null], "600 K": [0.39, 0.39, 0.41, null], "900 K": [0.4, 0.4, 0.42, null]}, "highest_power_factor_over_relaxation_time_1e10_W_per_m_K2_s": {"300 K": 2.4, "600 K": 6.5, "900 K": 11}, "doping_at_that_power_factor_per_cm3": {"300 K": 2e+19, "600 K": 6e+19, "900 K": 1e+20}, "seebeck_coefficient_at_that_power_factor_microvolt_per_K": {"300 K": -136, "600 K": -136, "900 K": -141}, "gap_of_these_bands_eV": 1.85}, "structure": {"cell": {"a": 5.212, "c": 13.942}, "sites": [["Bi", "3a", 0, 0, 0], ["Mg", "3a", 0, 0, 0.2085], ["Mg", "3a", 0, 0, 0.7103], ["Ga", "3a", 0, 0, 0.4981], ["O", "9b", 0.0134, 0.6989, 0.1052], ["O", "9b", 0.0416, 0.3741, 0.2682]], "relaxed_in": "r²SCAN", "starting_structure": "a calculated one from the Alexandria database"}, "ground_state": {"method": "r²SCAN", "program": "dft", "energy_above_hull_meV_per_atom": 36, "magnetic_order": "none"}, "notes_on_the_results": {"notes": ["The bands have a gap of 1.85 eV, against a gap of 1.84 eV without spin–orbit coupling.", "Within 0.3 eV of their bottom, the conduction bands have minima at Γ (one valley).", "A null Seebeck coefficient at one doping is where the Fermi level would lie over 0.5 eV beyond the gap, which wasn't calculated."]}, "run_times": {"this_property": ["r²SCAN+SOC single point with band energies, 3 runs (10 atoms, 98 k-points): from 9 s (bands at 19 k-points) to 31 s (bands at 140 k-points) on 16 vCPUs (Intel Xeon), summing to 56 s.", "BoltzTraP2, band interpolation and Boltzmann transport (10 atoms, 20 bands, 183 irreducible k-points): 15 s on 4 vCPUs (AMD EPYC).", "BoltzTraP2, band interpolation and search for valleys (10 atoms, 20 bands, 183 irreducible k-points): 5 s on 4 vCPUs (AMD EPYC).", "Together these used 16 vCPU-minutes."]}}